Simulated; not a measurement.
{"formula": "EuZnGeS4", "space_group": "Fddd", "property": "relaxed structure and ground state", "method": {"name": "r²SCAN0", "program": "our DFT code", "in_general": "The crystal is relaxed with density functional theory in our DFT code, a plane-wave PAW code, using r²SCAN0, a hybrid of r²SCAN with a quarter of exact exchange, with spin. DFT starts from a learned potential's guess (PET-MAD or PET-OMat) where that lies near the starting structure, and from the starting structure too where the guess goes far. A few collinear magnetic orders are tried wherever a moment survives, and the relaxation keeps the starting symmetry unless such an order lowers it. All this is at 0 K, for perfectly ordered crystals, without zero-point energy, spin–orbit coupling, a Hubbard U or long-range dispersion forces. Here r²SCAN relaxes each crystal first and searches its magnetic orders. r²SCAN0 then relaxes it again on a coarser k-mesh, and its energy is corrected to the usual mesh by the change that r²SCAN shows between the two. In HSE06, where we tested it, that leaves an error of about 2 meV per atom in an insulator, and up to 20 in a metal. Where both functionals give a crystal no moments and a gap of over 0.15 eV, and r²SCAN shows that the coarser mesh displaces its structure, that is corrected in the same way.", "caveats": ["With divalent europium a hybrid's gap can depend on the code. In HSE06, on the same structures of 18 such crystals, VASP's gap was 6 to about 75% narrower than that of our DFT code, with a median of 13%. The difference was mostly about 0.2 eV, so it matters most in narrow gaps. Our DFT code is probably nearer to HSE06's own result, since its all-electron and PAW gaps agreed within 3% in three such crystals, though no independent code has confirmed that.", "Its measured Zn–S and Ge–S bonds are about equally long, so Zn and Ge are probably mixed in the real crystal. Here they are ordered."]}, "notes": ["Eu's 4f electrons are in the valence. Functionals often place such levels poorly, and we haven't tested r²SCAN0 on them."], "caution": "Some of these results are doubtful; see the notes after them.", "structure": {"origin_choice": 2, "cell": {"a": 12.193, "b": 20.646, "c": 20.718}, "sites": [["Eu", "8a", 0.125, 0.125, 0.125], ["Eu", "8b", 0.125, 0.125, 0.625], ["Eu", "16g", 0.125, 0.125, 0.3685], ["Zn", "32h", 0.0893, 0.2938, 0.2465], ["Ge", "32h", 0.1295, 0.2602, 0.7527], ["S", "32h", 0.0094, -0.0008, 0.9127], ["S", "32h", 0.0041, 0.2507, 0.6711], ["S", "32h", 0.0164, 0.3441, 0.4995], ["S", "32h", 0.02, 0.077, 0.7512]], "relaxed_in": "r²SCAN0", "starting_structure": "a measured one from the Crystallography Open Database", "before_relaxation": {"space_group": "Fddd", "origin_choice": 2, "cell": {"a": 12.234, "b": 20.398, "c": 20.682}, "sites": [["Eu", "8a", 0.125, 0.125, 0.125], ["Eu", "8b", 0.125, 0.125, 0.625], ["Eu", "16g", 0.125, 0.125, 0.3732], ["Zn", "32h", 0.0862, 0.3041, 0.2498], ["Ge", "32h", 0.1241, 0.2625, 0.7505], ["S", "32h", 0.0007, 0, 0.9167], ["S", "32h", 0.0013, 0.2503, 0.667], ["S", "32h", 0.0044, 0.345, 0.4991], ["S", "32h", 0.0149, 0.0794, 0.7512]]}}, "values": {"volume_Å3_per_atom": 23.28, "density_g_per_cm3": 4.26, "formation_energy_eV_per_atom": -1.19, "band_gap_eV": 2.16, "least_direct_gap_eV": 2.24, "magnetic_order": "ferrimagnetic", "net_spin_moment_μB_per_formula_unit": 3.5, "largest_atomic_spin_moment_μB": 6.95}, "measured": ["Measured at 296 K: a = 12.234 Å, b = 20.398 Å and c = 20.682 Å (Chi et al., RSC Advances, 2017; COD 7227463). The relaxed volume is 1.1% larger. In the measured cell, the relaxed fractional coordinates put every atom within 0.23 Å of its measured place. One Ge atom's 4 nearest S in the measured crystal lie at a mean of 2.29 Å, and in the relaxed one the same atoms lie at a mean of 2.22 Å. Either the calculation or the measurement may be at fault, since published coordinates are often much less sure than the cell."], "notes_on_the_results": {"notes": ["Relaxed EuZnGeS₄: space group Fddd, 56 atoms in the primitive cell, 23.28 Å³ per atom, 4.26 g/cm³", "Neighbours: Eu1 has 8 S (4 at 3.14 and 4 at 3.17 Å). Eu2 and Eu3 have 8 S at 3.02 to 3.20 Å. Zn has 4 S (2 at 2.30, 1 at 2.31 and 1 at 2.48 Å) [ZnS₄, with angles of 94 to 129°]. Ge has 4 S at 2.15 to 2.29 Å [GeS₄ tetrahedron, angles 91 to 121°]. S1 has 2 Zn at 2.30 Å (76° apart) and 2 Eu at 3.02 and 3.14 Å. S2 has 2 Ge at 2.28 and 2.29 Å (89° apart) and 2 Eu at 3.13 and 3.20 Å. S3 and S4 have 1 Ge at 2.15 to 2.18 Å, 1 Zn at 2.31 to 2.48 Å (Ge–S–Zn 107 to 123°) and 2 Eu at 3.08 to 3.17 Å. The shortest Zn–Zn distance is 2.83 Å, Ge–Ge 3.19 Å, Zn–Ge 3.61 Å, Eu–Ge 3.85 Å and Eu–Zn 3.91 Å.", "DFT ends in this structure both from the starting structure and from a learned potential's guess. Those two relaxations were in r²SCAN, from whose result r²SCAN0 went on.", "Formation energy: −1.190 eV per atom, from distorted bcc Eu (space group Cmme, antiferromagnetic in the lowest state that our search found in r²SCAN0), hcp Zn (space group P6_3/mmc), Ge (space group Fd-3m) and orthorhombic S₈ (space group Fddd).", "Magnetism: undecided, since a doubled cell would be over our limit of 80 atoms, and so no order that alternates from cell to cell was tried. The results here are for the lowest order that was found without doubling the cell, which is ferrimagnetic, with a net moment of 3.50 μB per formula unit (μ₀M = 0.250 T). There too, the lowest states are too close to rank with confidence. That doubt is from r²SCAN's search. Spins are opposed in all of the Eu1–Eu3 pairs at 5.04 Å and in none of the Eu2–Eu3 pairs at 5.31 Å. The pairs that S bridges at over 140° are Eu–S–Eu at 6.00 Å (142 to 153°), half opposed. The moments within atomic spheres, whose radii are about 0.4 of each atom's shortest bond and so grow with it, are Eu1 −6.95, Eu2 6.94, Eu3 6.93 μB. r²SCAN searched the magnetic orders from 37 collinear starts, and its best with opposed spins was then relaxed in r²SCAN0, as were parallel spins. In r²SCAN0 it lies 0.7 meV per Eu below them, which is too little to rank them. The order that can't be ranked against this one has a net moment. In r²SCAN itself, the best order with opposed spins lies 1.3 meV per Eu below parallel spins.", "r²SCAN0 began from r²SCAN's result, and ran on a coarser k-mesh. r²SCAN makes this crystal a metal, unlike r²SCAN0, so it can't correct the energy for that mesh, which may leave it off by a few meV per atom.", "r²SCAN had relaxed the crystal to 22.83 Å³ per atom.", "The first relaxation, in r²SCAN, ended with no gap, so r²SCAN0 was also started from the starting structure. That start ended within 4 meV per atom of the first, which is too near to rank them on these k-meshes. The first one's result is given.", "Band gap (r²SCAN0): 2.16 eV, from the top of the valence bands at Γ in the minority spin to the bottom of the conduction bands at Γ in the other. The least direct gap within one spin is 2.24 eV, at Γ. On this structure r²SCAN has no gap."]}, "run_times": {"this_calculation": ["The learned potential PET-OMat, first guess at the structure, which DFT may not use (56 atoms): 8 s on 4 vCPUs (Intel Xeon).", "Our DFT code, r²SCAN single point, 84 runs (56 atoms, spin-polarised): from 21 s (4 k-points) to 6.0 min (72 k-points) on 16 vCPUs, summing to 2.0 h.", "Our DFT code, r²SCAN relaxation, 2 runs (56 atoms, spin-polarised): 2.2 min (32 k-points, 6 steps) and 3.7 min (16 k-points, 5 steps) on 16 vCPUs.", "Our DFT code, r²SCAN single point, with its SCF unconverged, 4 runs (56 atoms, 3×3×3 k-mesh, spin-polarised, light settings): 9.5 to 28 min each on 16 vCPUs, summing to 63 min.", "Our DFT code, r²SCAN single point, 5 runs (56 atoms, 3×3×3 k-mesh, spin-polarised, light settings): 17 min to 2.3 h each on 32 vCPUs (AMD EPYC), summing to 3.9 h.", "Our DFT code, r²SCAN single point (56 atoms, 3×3×3 k-mesh, spin-polarised, light settings): 25 min on 16 vCPUs (AMD EPYC).", "Our DFT code, r²SCAN+U single point, 88 runs (56 atoms, spin-polarised): from 13 s (4 k-points, light settings) to 4.3 min (3×3×3 k-mesh, light settings) on 16 vCPUs, summing to 81 min.", "Our DFT code, r²SCAN+U search for the lowest filling of the orbitals, 4 runs (56 atoms, 3 k-points, spin-polarised, light settings): 73 s to 3.5 min each on 4 vCPUs, summing to 9.7 min.", "Our DFT code, r²SCAN0 single point, 5 runs (56 atoms, 4 k-points, spin-polarised): 98 s to 3.6 min each on 32 vCPUs, summing to 14 min.", "Our DFT code, PBEsol+U single point, 6 runs (56 atoms, 3 k-points, spin-polarised): 24 to 93 s each on 4 vCPUs, summing to 5.4 min.", "Our DFT code, r²SCAN0 single point, 4 runs (56 atoms, 4 k-points, spin-polarised): 14 to 32 min each on 32 vCPUs, summing to 81 min.", "Our DFT code, r²SCAN0 relaxation, 4 runs (56 atoms, 4 k-points, spin-polarised): from 6.2 min (6 steps) to 9.8 min (7 steps) on 32 vCPUs, summing to 30 min.", "Our DFT code, PBEsol+U search for the lowest filling of the orbitals, 2 runs (56 atoms, 3 k-points, spin-polarised, light settings): 10 to 14 min each on 4 vCPUs (Intel Xeon).", "Our DFT code, r²SCAN single point with band energies, 2 runs (56 atoms, 72 k-points, spin-polarised): 3.7 min (bands at 46 k-points) and 4.0 min (bands at 32 k-points) on 16 vCPUs.", "Our DFT code, r²SCAN0 single point with band energies (56 atoms, 4 k-points, bands at 1 k-point, spin-polarised): 3.2 min on 32 vCPUs (Intel Xeon).", "Together these used 274 vCPU-hours."]}}